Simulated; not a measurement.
{"formula": "K3ZnH5", "space_group": "I4/mcm", "property": "lattice thermal conductivity", "of": {"temperature_K": 600}, "method": {"name": "the phonons' Boltzmann equation with three-phonon, four-phonon and isotope scattering, and wave-like tunnelling between branches, on forces from r²SCAN", "program": "The DFT code, phono3py 4.13 and FourPhonon 1.3, with our own scripts for the force constants", "known_error": "In our tests near 300 K, some in PBEsol, crystals that were too anharmonic for this method or had imaginary modes came out at 0.3 to 4 times the measured value."}, "notes": ["An element's sites are numbered in the order in which the structure lists them.", "Wavevectors q are in the reciprocal axes of the conventional cell.", "The remaining notes are on the crystal's structure and ground state.", "The gap in r²SCAN is typically 20 to 30% too narrow, by our tests."], "caution": "Some of these results are doubtful; see the notes after them.", "values": {"conductivity_W_per_m_K": null}, "structure": {"cell": {"a": 7.462, "c": 11.124}, "sites": [["K", "4a", 0, 0, 0.25], ["K", "8h", 0.179, 0.679, 0], ["Zn", "4b", 0, 0.5, 0.25], ["H", "4c", 0, 0, 0], ["H", "16l", 0.125, 0.625, 0.3379]], "relaxed_in": "r²SCAN", "starting_structure": "a measured one, of the deuterated compound, from the Crystallography Open Database"}, "ground_state": {"method": "r²SCAN", "program": "dft", "energy_above_hull_meV_per_atom": 0, "magnetic_order": "none"}, "notes_on_the_results": {"notes": ["The conductivity isn't settled, since in displacements as large as thermal motion's at 600 K the cubic forces are 38.8% of the harmonic ones, and we trust force constants of the lattice at rest only up to 30%. The fitted force constants give no imaginary phonon.", "Its phonons' widths are on average 33.4% of their frequencies, counting none as over 100%, where we trust this perturbation theory only up to 8%. Without four-phonon scattering, whose calculated rates are unsure once they are so high, the mean width would be 11.8%. The solution itself came to 0.84 W/(m K), as a mean over directions. That and the figures below may be far off, and count as no values. In our tests, crystals that were too anharmonic mostly came out at 0.4 to 0.9 times their measured conductivities, but CuI at 4 times. The force constants were fitted to the forces in 66 randomly displaced supercells, with Born charges found by perturbation theory with r²SCAN.", "By direction, the solution came to 0.79 W/(m K) in the plane of a and b, and 0.96 along c.", "The heat capacity is 2.02 MJ/(m³ K). In displacements as large as classical thermal motion's, the cubic forces are 39% of the harmonic ones. The strongest bonds set that figure, which says little of a loosely held atom. Over all the modes, most of which carry little heat, the phonons' widths are on average 33.4% of their frequencies, and would be 11.8% without four-phonon scattering. Four-phonon collisions make 37% of the scattering of those that carry the heat.", "Half of the heat is carried by phonons below 44 cm⁻¹, and nine tenths below 121, in a spectrum that reaches 1589 and whose widest gap runs from 777 to 1485. Half is carried by free paths of over 2.7 nm, in modes that hold 0.86% of the heat capacity. Half is carried by phonons that are faster than 2.3 km/s, and half by those that live longer than 1.1 ps. These medians follow whichever modes still carry the heat, so more scattering can raise them.", "By frequency, in steps of 20 cm⁻¹ from zero, the shares of the heat are 8, 40, 18, 11, 5, 6, 4 and 1%, with 5% above 160. By branch, counted from the lowest at each wavevector, the first 6 carry 23, 24, 22, 2, 6 and 1%, and the other 48 together 23%.", "These are the 8 modes with the largest shares of the heat on this mesh of 490 wavevectors, each with its number of equivalent wavevectors, its frequency, speed and lifetime, and their joint share: branch 3 at q = (0, 0, 1/5), ×2, 26 cm⁻¹, 4.3 km/s, 8.6 ps, 6.1%; branch 3 at q = (1/7, 0, 0), ×4, 24 cm⁻¹, 3.7 km/s, 3.3 ps, 3.8%; branch 3 at q = (1/7, 0, 1/5), ×8, 37 cm⁻¹, 4.0 km/s, 1.6 ps, 3.6%; branch 2 at q = (1/7, 0, 1/5), ×8, 23 cm⁻¹, 2.6 km/s, 3.7 ps, 3.5%; branch 1 at q = (1/7, 0, 0), ×4, 17 cm⁻¹, 2.6 km/s, 6.1 ps, 3.4%; branch 3 at q = (1/7, 1/7, 0), ×4, 36 cm⁻¹, 3.8 km/s, 2.7 ps, 2.8%; branch 1 at q = (1/7, 0, 1/5), ×8, 20 cm⁻¹, 2.2 km/s, 3.9 ps, 2.7%; branch 2 at q = (1/7, 0, 0), ×4, 17 cm⁻¹, 2.7 km/s, 3.8 ps, 2.3%. The modes nearest Γ also stand for the longer waves that the mesh misses, so their shares, and those of the lowest frequencies, depend on the mesh. The four-phonon rates are sampled at random, so the lifetime and share of a mode that is scattered mostly that way can be far off.", "It would be 28% higher without four-phonon scattering, the same with one isotope of each element, and the same by relaxation times. Tunnelling between modes gives 71% of it, or 0.60 W/(m K), which is left out of the shares of the heat above. Our own correction for the longest sound waves, which phono3py's mesh samples poorly, gives 4% of the conductivity. In grains of 100 nm, whose walls scatter every phonon, it is 0.83 W/(m K), or 99% as much. That includes 0.60 W/(m K) of tunnelling, which was calculated again with the walls' scattering added to the modes' widths. Of the heat in those grains, tunnelling aside, half is carried below 45 cm⁻¹ and nine tenths below 123, and the lowest three branches carry 66%. With tunnelling, the conductivity within such a grain is 0.77 W/(m K) along a, 0.77 along b and 0.93 along c. Tunnelling isn't calculated again for the mean values without four-phonon scattering and with one isotope of each element, but is held at 0.60 W/(m K).", "By the fitted force constants, the lowest optical mode at Γ is 48 cm⁻¹, with 79% of its kinetic energy on K (40% on K1 and 39% on K2) and 19% on Zn; and the lowest mode of the waves that double the cell, at q = (1/2, 0, 1/2), is 51 cm⁻¹, with 69% of its kinetic energy on K (35% on K2 and 34% on K1) and 29% on Zn. A mode can be low because its atoms are heavy, so these shares needn't show which atom is held most loosely.", "At 600 K its phonons are strongly damped. Heat then also shifts their frequencies, which is left out, and can change the value by a third or more. The widths and the four-phonon share may be too high, and the conductivity too low, since the crystal has stiff bonds, with phonons up to 1589 cm⁻¹, and where such bonds swing, as in a molecular ion, this method can overstate four-phonon scattering. Hydrogen's zero-point motion is large, and its effect on the force constants is left out. In our test, r²SCAN gave LiH 1.5 times its measured conductivity, and NaH 3 times a pressed pellet's.", "A separate calculation of its harmonic spectrum, by frozen waves, found no imaginary mode at its own wavevectors."]}, "run_times": {"this_property": ["Drawing of randomly displaced supercells: 1 s on 4 vCPUs (AMD EPYC).", "r²SCAN single point, 70 runs: from 9 s (54 atoms, 9 k-points) to 23 s (90 atoms, 12 k-points) on 16 vCPUs (AMD EPYC), summing to 16 min.", "r²SCAN DFPT permittivity and Born charges with their ground state (18 atoms, 3×3×3 k-mesh, further k-points of its own for the field's response): 9 s on 16 vCPUs (AMD EPYC).", "phono3py and FourPhonon, phonon Boltzmann transport with three-phonon scattering and randomly sampled four-phonon processes, after a fit of force constants to given forces (18 atoms, 490 three-phonon q-points): 3.6 min on 16 vCPUs (AMD EPYC).", "Together these used 5.3 vCPU-hours."]}}